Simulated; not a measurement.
{"formula": "Ta2VRu", "space_group": "Fm-3m", "property": "orbital make-up of the electronic states", "method": {"name": "r²SCAN, with Löwdin's projections of the states", "program": "our DFT code", "known_error": "In our tests on 61 crystals, our DFT code and VASP agreed within 0.05 eV on a centre and 1 point on a share nine times in ten, but another choice of orbitals often changes a share by 10 to 60% of itself, and typically moves a centre by 0.1 eV, or by 0.3 for an early metal's d and 0.7 for a metal's p."}, "notes": ["Our DFT code projects the states on free atoms' orbitals, made orthogonal by Löwdin's method, and our own script averages over energy, so counts and shares are approximate.", "A shell's centre is the mean energy of the middle 80% of its filled states, over all its element's atoms, and its marks are the means around their 10% and 90% points. Its count includes its share of the bonds, so a formally empty shell has one too.", "Energies are from the Fermi level, and states are counted down to −12 eV, or −17 for Ta 5d and V 3d. A shell may have gaps between its marks, so its centre is a mean and needn't be a level. Weight in a distant band can pull a mark far out, and the centre too.", "Densities of states are of both spins, and are converged to about 5%, except beside narrow peaks and in dips. Those at the Fermi level are averaged over about 0.1 eV, so beside a steep edge they take in its tail.", "The rest of the states lies in shells that aren't named, such as most elements' outer s, or in no orbital, as between the atoms. Most metals' empty p shells aren't projected on, so their neighbours' counts and shares take in part of that weight.", "These states are calculated without spin–orbit coupling, which would split Ta 5d.", "The remaining notes are on the crystal's structure and ground state.", "r²SCAN can give a metal moments that are too large, or that the real one lacks, and can choose the wrong order."], "values": {"filled_shells": {"Ta 5d": {"electrons_per_atom": 3.9, "centre_eV": -2.51, "lower_mark_eV": -4.6, "upper_mark_eV": -0.6}, "V 3d": {"electrons_per_atom": 4.0, "centre_eV": -1.37, "lower_mark_eV": -3.9, "upper_mark_eV": -0.3}, "Ru 4d": {"electrons_per_atom": 7.2, "centre_eV": -3.29, "lower_mark_eV": -4.6, "upper_mark_eV": -1.4}}, "states_at_the_fermi_level_per_eV_per_atom": 0.47, "mean_states_per_eV_per_atom_in_ranges_from_the_fermi_level": {"−1.5 to 0 eV": 1.11, "−0.3 to 0 eV": 0.78, "0 to 0.3 eV": 0.42, "0 to 1.5 eV": 0.7}, "shares_at_the_fermi_level_percent": {"V 3d": 41, "Ta 5d": 33, "Ru 4d": 11, "the rest": 15}, "states_at_the_fermi_level_per_eV_per_atom_of_its_element": {"Ta 5d": 0.31, "V 3d": 0.77, "Ru 4d": 0.2}}, "structure": {"cell": {"a": 6.297}, "sites": [["Ta", "8c", 0.25, 0.25, 0.25], ["V", "4a", 0, 0, 0], ["Ru", "4b", 0.5, 0.5, 0.5]], "relaxed_in": "r²SCAN", "starting_structure": "a calculated one from the Materials Project"}, "ground_state": {"method": "r²SCAN", "program": "our DFT code", "energy_above_hull_meV_per_atom": 33, "magnetic_order": "ferromagnetic"}, "notes_on_the_results": {"notes": ["Within 1.5 eV of the Fermi level the density of states, per eV and atom and averaged over about 0.1 eV, is highest (1.64) at the upper end of that range. Within 1.5 eV of the Fermi level it is lowest (0.39) at +0.50 eV.", "The remaining notes are on the crystal's structure and ground state.", "The crystal lies 33 meV per atom above another structure of this formula, one from OQMD in space group P4/mmm."]}, "run_times": {"this_property": ["Our DFT code, r²SCAN single point with density of states (4 atoms, 10×10×10 k-mesh, 18×18×18 k-mesh for the density of states, spin-polarised): 31 s on 4 vCPUs (AMD EPYC)."]}}